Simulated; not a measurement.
{"formula": "SrMgAl", "space_group": "Pnma", "property": "Bader charges", "method": {"name": "r²SCAN, with Bader's analysis of the density", "program": "our DFT code", "known_error": "In our tests on over 100 crystals, our DFT code's and VASP's mean charges of an element differed by 0.01 e in the median, and by about 0.3 e at most, in perchlorates, where our DFT code's match a calculation with all the electrons."}, "notes": ["A Bader charge is not an oxidation state: in a salt it's usually smaller, and in an alloy it also counts how the atoms share the space.", "Our own script averages the atoms' charges, and gives any maximum of the density on a bond between two like atoms of a non-metal or metalloid to those atoms.", "Electrons between the atoms, as in an electride, count as an atom's unless the density has a maximum there."], "values": {"mean_charges_e": {"Sr": 1.28, "Mg": 1.13, "Al": -2.41}, "mean_basin_volumes_Å3": {"Sr": 22.5, "Mg": 12.1, "Al": 52.0}}, "structure": {"cell": {"a": 8.135, "b": 4.949, "c": 8.6}, "sites": [["Sr", "4c", 0.0041, 0.25, 0.1921], ["Mg", "4c", 0.1616, 0.25, 0.5717], ["Al", "4c", 0.2956, 0.25, 0.8973]], "relaxed_in": "r²SCAN", "starting_structure": "a calculated one from the Alexandria database"}, "ground_state": {"method": "r²SCAN", "program": "our DFT code", "energy_above_hull_meV_per_atom": 47, "magnetic_order": "none"}, "notes_on_the_results": {"notes": ["The remaining notes are on the crystal's structure and ground state.", "Another structure of this formula, one from Alexandria in space group Imma, lies 11 meV per atom below the crystal."]}, "run_times": {"this_property": ["Our DFT code, r²SCAN single point with Bader charges (12 atoms, 240 k-points): 58 s on 4 vCPUs (Intel Xeon)."]}}